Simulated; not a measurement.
{"formula": "MoPt2", "space_group": "Cmcm", "property": "orbital make-up of the electronic states", "method": {"name": "r²SCAN, with Löwdin's projections of the states", "program": "our DFT code", "known_error": "In our tests on 61 crystals, our DFT code and VASP agreed within 0.05 eV on a centre and 1 point on a share nine times in ten, but another choice of orbitals often changes a share by 10 to 60% of itself, and typically moves a centre by 0.1 eV, or by 0.3 for an early metal's d and 0.7 for a metal's p."}, "notes": ["Our DFT code projects the states on free atoms' orbitals, made orthogonal by Löwdin's method, and our own script averages over energy, so counts and shares are approximate.", "A shell's centre is the mean energy of the middle 80% of its filled states, over all its element's atoms, and its marks are the means around their 10% and 90% points. Its count includes its share of the bonds, so a formally empty shell has one too.", "Energies are from the Fermi level, and states are counted down to −12 eV, or −17 for Mo 4d. A shell may have gaps between its marks, so its centre is a mean and needn't be a level. Weight in a distant band can pull a mark far out, and the centre too.", "Densities of states are of both spins, and are converged to about 5%, except beside narrow peaks and in dips. Those at the Fermi level are averaged over about 0.1 eV, so beside a steep edge they take in its tail.", "The rest of the states lies in shells that aren't named, such as most elements' outer s, or in no orbital, as between the atoms. Most metals' empty p shells aren't projected on, so their neighbours' counts and shares take in part of that weight.", "These states are calculated without spin–orbit coupling, which would split Pt 5d."], "caution": "The crystal's structure or ground state is in some doubt; see the notes after the results.", "structure": {"cell": {"a": 8.324, "b": 4.83, "c": 4.527}, "sites": [["Mo", "4c", 0, 0.178, 0.25], ["Pt", "8g", 0.1645, 0.6761, 0.25]], "relaxed_in": "r²SCAN", "starting_structure": "a calculated one from the Alexandria database"}, "values": {"filled_shells": {"Mo 4d": {"electrons_per_atom": 5.1, "centre_eV": -3.13, "lower_mark_eV": -6.5, "upper_mark_eV": -0.7}, "Pt 5d": {"electrons_per_atom": 8.8, "centre_eV": -4.1, "lower_mark_eV": -6.5, "upper_mark_eV": -1.5}}, "states_at_the_fermi_level_per_eV_per_atom": 0.46, "mean_states_per_eV_per_atom_in_ranges_from_the_fermi_level": {"−1.5 to 0 eV": 0.77, "−0.3 to 0 eV": 0.44, "0 to 0.3 eV": 0.59, "0 to 1.5 eV": 0.88}, "shares_at_the_fermi_level_percent": {"Mo 4d": 44, "Pt 5d": 44, "the rest": 12}, "states_at_the_fermi_level_per_eV_per_atom_of_its_element": {"Mo 4d": 0.61, "Pt 5d": 0.3}}, "ground_state": {"method": "r²SCAN", "program": "our DFT code", "energy_above_hull_meV_per_atom": 16, "magnetic_order": "none"}, "notes_on_the_results": {"notes": ["Within 1.5 eV of the Fermi level the density of states, per eV and atom and averaged over about 0.1 eV, is highest (1.28) at +1.15 eV. Within 1.5 eV of the Fermi level it is lowest (0.42) at −0.10 eV.", "The remaining notes are on the crystal's structure and ground state.", "The crystal lies 16 meV per atom above another structure of this formula, one from the Materials Project in space group Immm."]}, "run_times": {"this_property": ["Our DFT code, r²SCAN single point with density of states (6 atoms, 648 k-points, 3,840-point k-mesh for the density of states): 17 s on 16 vCPUs (AMD EPYC)."]}}